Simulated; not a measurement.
{"material": "SrSi on β-Ga₂O₃(010)", "family": "contacts to zinc oxide and gallium oxide", "design": {"semiconductor": "beta-Ga2O3", "face": "(010)", "contact": "SrSi"}, "name": "SrSi on β-Ga₂O₃(010)", "semiconductor": "beta-Ga2O3", "semiconductor_face": "(010)", "contact": "SrSi", "contact_structure": "relaxed from COD 1538529", "contact_space_group": "Cmcm", "spin": "none, so any magnetic order is left out", "terminating_element": null, "segregated_element": null, "method": "Periodic cells of alternating semiconductor and contact, each with two interfaces and its own orientation of the contact, which takes the strain. The learned potential PET-MAD chose each cell's endings and arrangement. The DFT code then relaxed all but the semiconductor's middle in r²SCAN (PAW, 480 eV). A barrier joins r²SCAN's Fermi level to the bulk's HSE06 band edges through the electrostatic potential in that middle. It and the interface energy are means of the cell's two interfaces. The interface energy is against the bulk semiconductor and the strained contact, whose strain energy is the learned potential's, at the chemical potentials given, which are in the middle of any range that is left free, and against the pure element for any added atoms. That with no reservoir has each cell at the potentials that favour it least, of those that the two crystals allow. A relaxation has settled once its forces are under 0.12 eV/Å and the next step promises under 0.03 eV, or once they are under 0.35 eV/Å and two steps have gained under 0.03 eV.", "check_against_measurements": {"summary": "This method failed its comparison with measurements on such contacts. Against published electron barriers of 28 contacts on ZnO and β-Ga₂O₃, it was 0.57 eV off (root mean square), and 0.28 eV too low on average. The difference between two contacts was 0.75 eV off, which is worse than the 0.25 eV of predicting none, as it makes barriers vary with the metal far more than measured ones do. Compounds and interface energies are unchecked. That comparison came before the search was made to favour stoichiometric faces, and a rerun of most of its cases was still worse than predicting none. The calculated gaps of ZnO and β-Ga₂O₃ are only 2.50 and 4.19 eV, against a measured 3.35 (as quoted in Allen's thesis, University of Canterbury, 2008) and 4.88 (as quoted by Mock et al., Physical Review B 96, 245205, 2017), so hole barriers are probably too low. So these values are this method's, and aren't known to be a real contact's.", "properties": {}}, "notes": ["every interface is clean and at 0 K; the search lets the outer 3 to 4 Å of each crystal mix, which for a reactive metal can take up most or all of the contact, as that may be only 11 Å thick", "the search is short and can miss the lowest arrangement, and the barriers have no image lowering or band bending", "the k-mesh is shifted to leave out the zone's centre, so states at a band's very edge aren't sampled; a negative barrier means that the Fermi level lies in the band, and its size is rough", "in choosing the cells, any more or less O than a stoichiometric face has was priced at whichever end of the semiconductor's range of chemical potentials favours it least"], "caution": "Some of these results are doubtful; see the notes after them.", "electron_barrier_eV": 0.35, "hole_barrier_eV": 3.84, "hse06_band_gap_eV": 4.19, "interface_energy_J_per_m2": -0.92, "interface_energy_with_no_reservoir_J_per_m2": -0.06, "values_are": "means over the cells", "cells_without_a_result": 0, "barrier_standard_error_eV": 0.27, "barrier_standard_error_is": "from the 0.27 eV by which such a contact's cells usually scatter", "chemical_potentials_against_the_elements_eV": {"Ga": -2.61, "O": -1.74, "Sr": -0.55, "Si": -0.55}, "cells": [{"contact_face": "(111)", "contact_strains_percent": [0.4, -6.9], "area_angstrom2": 69.1, "formula": "Ga58O90Si19Sr23", "electron_barrier_eV": 0.35, "hole_barrier_eV": 3.84, "interface_energy_J_per_m2": -0.92, "rough_electron_barriers_at_the_semiconductors_upper_and_lower_faces_from_the_field_in_its_middle_eV": [0.22, 0.47], "k_mesh": [6, 2, 1], "largest_force_eV_per_angstrom": 0.107, "relaxation_settled": true, "thickest_mixed_layer_angstrom": 0.8, "contact_atoms": 42, "contact_atoms_over_3.6_angstrom_from_the_semiconductors": 26, "structure_from_the_learned_potential": {"lattice_angstrom": [[5.808, 0.0, 0.0], [2.884, 11.902, 0.0], [-1.242, -4.05, 39.762]], "species": ["Sr", "Sr", "Si", "Si", "Si", "Si", "Si", "Si", "Sr", "Sr", "Sr", "Sr", "O", "O", "Ga", "Sr", "O", "Sr", "O", "O", "Ga", "O", "Ga", "O", "Ga", "Ga", "O", "O", "O", "O", "O", "Ga", "Ga", "O", "O", "O", "Ga", "Ga", "O", "O", "O", "Ga", "Ga", "Ga", "Ga", "Ga", "Ga", "O", "O", "O", "O", "O", "O", "Ga", "Ga", "Ga", "Ga", "O", "O", "O", "O", "O", "O", "Ga", "Ga", "Ga", "Ga", "O", "O", "O", "O", "O", "O", "Ga", "Ga", "Ga", "Ga", "O", "O", "O", "O", "O", "O", "Ga", "Ga", "Ga", "Ga", "O", "O", "O", "O", "O", "O", "Ga", "Ga", "Ga", "Ga", "O", "O", "O", "O", "O", "O", "Ga", "Ga", "Ga", "Ga", "O", "O", "O", "O", "O", "O", "Ga", "Ga", "Ga", "Ga", "O", "O", "O", "O", "O", "O", "Ga", "Ga", "Ga", "Ga", "O", "O", "O", "O", "O", "O", "Ga", "O", "Ga", "Ga", "O", "O", "Ga", "O", "O", "O", "O", "Ga", "Ga", "O", "Ga", "O", "O", "O", "Ga", "O", "Ga", "O", "Ga", "O", "O", "Sr", "O", "Sr", "O", "Ga", "O", "Sr", "Sr", "Sr", "Si", "Si", "Si", "Si", "Sr", "Sr", "Si", "Si", "Si", "Sr", "Sr", "Si", "Si", "Sr", "Sr", "Sr", "Sr", "Si", "Si", "Si", "Si", "Sr", "Sr"], "cartesian_positions_angstrom": [[3.553, 4.924, -17.0], [4.961, 10.878, -16.876], [3.395, 8.263, -16.745], [1.999, 2.273, -16.696], [2.467, 7.212, -14.858], [3.979, 5.637, -14.12], [1.285, 1.378, -14.592], [5.778, 11.642, -14.093], [1.001, 4.473, -14.311], [2.745, 10.353, -13.728], [4.282, 2.579, -12.95], [5.287, 8.231, -12.818], [3.158, 8.663, -11.932], [6.358, 4.017, -11.9], [6.249, 11.244, -11.709], [2.422, 6.182, -11.374], [4.164, 0.977, -11.075], [1.554, 1.858, -11.106], [4.547, 11.414, -10.867], [3.59, 3.956, -10.733], [7.664, 9.414, -10.811], [6.516, 7.816, -10.742], [5.39, 4.172, -10.355], [5.758, 2.511, -9.335], [4.316, 1.324, -9.246], [4.352, 10.688, -9.199], [5.743, 5.628, -9.247], [2.724, 9.812, -9.167], [2.754, 5.924, -9.093], [2.666, 2.164, -8.976], [5.877, 9.706, -8.975], [5.859, 7.714, -9.008], [2.943, 4.096, -8.878], [4.355, 0.152, -7.798], [4.31, 11.861, -7.726], [4.553, 7.748, -7.65], [2.906, 6.962, -7.625], [7.275, 10.055, -7.675], [7.144, 7.947, -7.58], [4.196, 3.962, -7.485], [1.547, 3.89, -7.494], [5.782, 4.872, -7.547], [1.424, 1.882, -7.538], [4.311, 10.867, -6.12], [4.357, 1.027, -6.125], [2.965, 4.071, -5.988], [5.718, 7.852, -6.046], [2.679, 10.011, -6.158], [5.964, 1.921, -6.118], [5.895, 9.862, -6.12], [2.772, 2.022, -6.064], [2.861, 5.991, -6.065], [5.868, 5.92, -6.065], [5.802, 4.873, -4.557], [2.89, 7.029, -4.557], [7.328, 10.013, -4.557], [1.364, 1.888, -4.557], [4.192, 3.996, -4.557], [4.5, 7.906, -4.557], [1.58, 3.888, -4.557], [7.111, 8.013, -4.557], [4.309, 0.045, -4.557], [4.382, 11.857, -4.557], [4.339, 10.824, -3.038], [4.352, 1.078, -3.038], [2.982, 4.062, -3.038], [5.709, 7.839, -3.038], [2.729, 9.947, -3.038], [5.962, 1.955, -3.038], [5.926, 9.839, -3.038], [2.766, 2.062, -3.038], [2.847, 5.996, -3.038], [5.844, 5.906, -3.038], [5.802, 4.873, -1.519], [2.89, 7.029, -1.519], [7.328, 10.013, -1.519], [1.364, 1.888, -1.519], [4.192, 3.996, -1.519], [4.5, 7.906, -1.519], [1.58, 3.888, -1.519], [7.111, 8.013, -1.519], [4.309, 0.045, -1.519], [4.382, 11.857, -1.519], [4.339, 10.824, 0.0], [4.352, 1.078, 0.0], [2.982, 4.062, 0.0], [5.709, 7.839, 0.0], [2.729, 9.947, 0.0], [5.962, 1.955, 0.0], [5.926, 9.839, 0.0], [2.766, 2.062, 0.0], [2.847, 5.996, 0.0], [5.844, 5.906, 0.0], [5.802, 4.873, 1.519], [2.89, 7.029, 1.519], [7.328, 10.013, 1.519], [1.364, 1.888, 1.519], [4.192, 3.996, 1.519], [4.5, 7.906, 1.519], [1.58, 3.888, 1.519], [7.111, 8.013, 1.519], [4.309, 0.045, 1.519], [4.382, 11.857, 1.519], [4.339, 10.824, 3.038], [4.352, 1.078, 3.038], [2.982, 4.062, 3.038], [5.709, 7.839, 3.038], [2.729, 9.947, 3.038], [5.962, 1.955, 3.038], [5.926, 9.839, 3.038], [2.766, 2.062, 3.038], [2.847, 5.996, 3.038], [5.844, 5.906, 3.038], [5.802, 4.873, 4.557], [2.89, 7.029, 4.557], [7.328, 10.013, 4.557], [1.364, 1.888, 4.557], [4.192, 3.996, 4.557], [4.5, 7.906, 4.557], [1.58, 3.888, 4.557], [7.111, 8.013, 4.557], [4.309, 0.045, 4.557], [4.382, 11.857, 4.557], [4.349, 10.867, 6.107], [4.374, 1.052, 6.09], [2.977, 4.063, 6.041], [5.701, 7.834, 6.025], [2.745, 9.968, 6.092], [5.995, 1.908, 6.125], [5.927, 9.853, 6.1], [2.787, 2.04, 6.103], [2.83, 6.001, 6.091], [5.821, 5.923, 6.07], [7.319, 10.012, 7.523], [1.53, 3.915, 7.553], [1.429, 1.873, 7.611], [5.753, 4.893, 7.593], [4.455, 7.974, 7.567], [7.123, 8.028, 7.627], [2.882, 6.988, 7.628], [4.145, 4.037, 7.624], [4.352, 0.056, 7.685], [4.392, 11.803, 7.735], [2.784, 2.219, 9.03], [2.781, 4.216, 9.008], [5.659, 7.735, 8.982], [5.964, 9.816, 9.09], [4.329, 1.291, 9.091], [6.01, 1.976, 9.123], [5.994, 5.913, 9.057], [2.743, 9.798, 9.176], [4.338, 10.751, 9.243], [3.01, 6.086, 9.222], [7.232, 10.342, 10.377], [4.06, 0.255, 10.676], [1.015, 2.438, 10.778], [2.055, 4.077, 10.795], [5.271, 7.822, 10.828], [2.901, 7.632, 11.006], [4.374, 10.993, 11.095], [5.845, 5.333, 11.288], [5.252, 2.964, 11.623], [2.365, 0.641, 11.708], [7.584, 9.669, 12.025], [5.314, 0.224, 12.845], [3.371, 3.516, 12.838], [5.386, 9.275, 12.774], [4.591, 6.372, 14.031], [2.336, 0.491, 14.199], [0.713, 2.648, 14.776], [4.617, 5.277, 16.136], [7.52, 6.209, 15.644], [9.126, 12.192, 16.858], [6.267, 3.593, 17.019], [7.53, 9.375, 17.083], [6.214, 11.237, 16.134], [4.62, 8.494, 16.399], [3.431, 2.493, 16.321], [5.057, 2.56, 18.996], [6.411, 8.533, 19.086], [6.41, 11.698, 19.234], [4.968, 5.799, 19.143], [2.093, 3.683, 19.837], [3.476, 9.571, 19.982], [6.413, 0.885, 20.11], [7.811, 6.877, 20.147], [8.078, 11.812, 22.003], [6.578, 5.863, 21.938], [6.554, 8.982, 22.687], [5.082, 3.103, 22.437]]}, "structure_relaxed_in_r2scan": {"lattice_angstrom": [[5.808, 0.0, 0.0], [2.884, 11.902, 0.0], [-1.593, -4.029, 39.768]], "species": ["Sr", "Sr", "Si", "Si", "Si", "Si", "Si", "Si", "Sr", "Sr", "Sr", "Sr", "O", "O", "Ga", "Sr", "O", "Sr", "O", "O", "Ga", "O", "Ga", "O", "Ga", "Ga", "O", "O", "O", "O", "O", "Ga", "Ga", "O", "O", "O", "Ga", "Ga", "O", "O", "O", "Ga", "Ga", "Ga", "Ga", "Ga", "Ga", "O", "O", "O", "O", "O", "O", "Ga", "Ga", "Ga", "Ga", "O", "O", "O", "O", "O", "O", "Ga", "Ga", "Ga", "Ga", "O", "O", "O", "O", "O", "O", "Ga", "Ga", "Ga", "Ga", "O", "O", "O", "O", "O", "O", "Ga", "Ga", "Ga", "Ga", "O", "O", "O", "O", "O", "O", "Ga", "Ga", "Ga", "Ga", "O", "O", "O", "O", "O", "O", "Ga", "Ga", "Ga", "Ga", "O", "O", "O", "O", "O", "O", "Ga", "Ga", "Ga", "Ga", "O", "O", "O", "O", "O", "O", "Ga", "Ga", "Ga", "Ga", "O", "O", "O", "O", "O", "O", "Ga", "O", "Ga", "Ga", "O", "O", "Ga", "O", "O", "O", "O", "Ga", "Ga", "O", "Ga", "O", "O", "O", "Ga", "O", "Ga", "O", "Ga", "O", "O", "Sr", "O", "Sr", "O", "Ga", "O", "Sr", "Sr", "Sr", "Si", "Si", "Si", "Si", "Sr", "Sr", "Si", "Si", "Si", "Sr", "Sr", "Si", "Si", "Sr", "Sr", "Sr", "Sr", "Si", "Si", "Si", "Si", "Sr", "Sr"], "cartesian_positions_angstrom": [[3.792, 4.904, -16.971], [5.173, 10.865, -16.86], [3.606, 8.235, -16.67], [2.25, 2.247, -16.652], [2.586, 7.127, -14.875], [4.03, 5.546, -14.039], [1.298, 1.344, -14.605], [5.747, 11.55, -14.042], [1.085, 4.423, -14.287], [2.702, 10.248, -13.961], [4.261, 2.441, -13.097], [5.27, 8.212, -12.867], [3.141, 8.645, -11.963], [6.445, 4.03, -11.83], [6.286, 11.267, -11.707], [2.378, 6.163, -11.389], [4.225, 0.999, -11.058], [1.55, 1.836, -11.134], [4.614, 11.434, -10.797], [3.625, 3.943, -10.687], [7.692, 9.438, -10.854], [6.505, 7.853, -10.729], [5.409, 4.177, -10.36], [5.798, 2.474, -9.234], [4.314, 1.323, -9.246], [4.354, 10.693, -9.177], [5.742, 5.64, -9.234], [2.732, 9.796, -9.157], [2.744, 5.914, -9.084], [2.673, 2.163, -8.955], [5.858, 9.704, -8.891], [5.862, 7.736, -9.009], [2.965, 4.088, -8.88], [4.347, 0.143, -7.784], [4.293, 11.874, -7.702], [4.554, 7.729, -7.634], [2.904, 6.947, -7.627], [7.297, 10.056, -7.682], [7.144, 7.939, -7.553], [4.204, 3.979, -7.464], [1.552, 3.909, -7.468], [5.789, 4.89, -7.55], [1.34, 1.913, -7.597], [4.317, 10.875, -6.13], [4.334, 1.038, -6.138], [2.959, 4.059, -6.007], [5.719, 7.858, -6.066], [2.685, 10.012, -6.137], [5.95, 1.918, -6.093], [5.898, 9.863, -6.073], [2.751, 2.026, -6.045], [2.86, 5.986, -6.047], [5.863, 5.925, -6.047], [5.802, 4.873, -4.557], [2.89, 7.029, -4.557], [7.328, 10.013, -4.557], [1.364, 1.888, -4.557], [4.192, 3.996, -4.557], [4.5, 7.906, -4.557], [1.58, 3.888, -4.557], [7.111, 8.013, -4.557], [4.309, 0.045, -4.557], [4.382, 11.857, -4.557], [4.339, 10.824, -3.038], [4.352, 1.078, -3.038], [2.982, 4.062, -3.038], [5.709, 7.839, -3.038], [2.729, 9.947, -3.038], [5.962, 1.955, -3.038], [5.926, 9.839, -3.038], [2.766, 2.062, -3.038], [2.847, 5.996, -3.038], [5.844, 5.906, -3.038], [5.802, 4.873, -1.519], [2.89, 7.029, -1.519], [7.328, 10.013, -1.519], [1.364, 1.888, -1.519], [4.192, 3.996, -1.519], [4.5, 7.906, -1.519], [1.58, 3.888, -1.519], [7.111, 8.013, -1.519], [4.309, 0.045, -1.519], [4.382, 11.857, -1.519], [4.339, 10.824, 0.0], [4.352, 1.078, 0.0], [2.982, 4.062, 0.0], [5.709, 7.839, 0.0], [2.729, 9.947, 0.0], [5.962, 1.955, 0.0], [5.926, 9.839, 0.0], [2.766, 2.062, 0.0], [2.847, 5.996, 0.0], [5.844, 5.906, 0.0], [5.802, 4.873, 1.519], [2.89, 7.029, 1.519], [7.328, 10.013, 1.519], [1.364, 1.888, 1.519], [4.192, 3.996, 1.519], [4.5, 7.906, 1.519], [1.58, 3.888, 1.519], [7.111, 8.013, 1.519], [4.309, 0.045, 1.519], [4.382, 11.857, 1.519], [4.339, 10.824, 3.038], [4.352, 1.078, 3.038], [2.982, 4.062, 3.038], [5.709, 7.839, 3.038], [2.729, 9.947, 3.038], [5.962, 1.955, 3.038], [5.926, 9.839, 3.038], [2.766, 2.062, 3.038], [2.847, 5.996, 3.038], [5.844, 5.906, 3.038], [5.802, 4.873, 4.557], [2.89, 7.029, 4.557], [7.328, 10.013, 4.557], [1.364, 1.888, 4.557], [4.192, 3.996, 4.557], [4.5, 7.906, 4.557], [1.58, 3.888, 4.557], [7.111, 8.013, 4.557], [4.309, 0.045, 4.557], [4.382, 11.857, 4.557], [4.361, 10.862, 6.113], [4.378, 1.055, 6.108], [2.985, 4.06, 6.066], [5.71, 7.832, 6.048], [2.753, 9.981, 6.053], [6.006, 1.901, 6.112], [5.941, 9.857, 6.074], [2.79, 2.043, 6.068], [2.834, 5.996, 6.08], [5.824, 5.916, 6.053], [7.356, 10.007, 7.526], [1.544, 3.901, 7.539], [1.441, 1.865, 7.634], [5.766, 4.893, 7.592], [4.45, 7.949, 7.532], [7.124, 8.016, 7.574], [2.874, 6.966, 7.653], [4.162, 4.034, 7.608], [4.374, 0.061, 7.674], [4.438, 11.815, 7.705], [2.835, 2.197, 9.002], [2.779, 4.172, 9.03], [5.627, 7.739, 8.974], [6.028, 9.803, 9.087], [4.371, 1.253, 9.144], [6.044, 1.979, 9.145], [6.047, 5.928, 9.023], [2.809, 9.841, 9.048], [4.412, 10.762, 9.228], [3.045, 6.036, 9.215], [7.392, 10.313, 10.353], [4.137, 0.198, 10.683], [1.016, 2.375, 10.868], [2.028, 4.046, 10.796], [5.15, 7.764, 10.75], [2.835, 7.378, 11.226], [4.34, 11.044, 11.031], [5.75, 5.264, 11.244], [5.21, 2.911, 11.64], [2.434, 0.555, 11.832], [7.653, 9.512, 11.925], [5.331, 0.207, 13.003], [3.32, 3.48, 12.954], [5.382, 9.247, 12.607], [4.608, 6.536, 13.964], [2.328, -0.01, 14.299], [0.215, 3.11, 14.947], [4.602, 4.954, 15.772], [7.532, 6.199, 15.663], [9.192, 12.356, 16.86], [6.195, 3.734, 17.218], [7.594, 9.32, 17.169], [6.463, 11.252, 16.184], [4.65, 8.737, 16.178], [3.224, 2.407, 16.329], [4.889, 2.622, 19.068], [6.335, 8.499, 19.049], [6.35, 11.702, 19.229], [4.788, 5.845, 19.057], [1.965, 3.716, 19.916], [3.418, 9.573, 19.96], [6.317, 0.924, 20.151], [7.671, 6.884, 20.199], [7.984, 11.787, 22.008], [6.449, 5.87, 21.99], [6.451, 9.012, 22.608], [4.953, 3.11, 22.382]]}}], "notes_on_the_results": {"notes": ["in cell 1 one or more of the contact's atoms have at least four O neighbours, as in their oxide, which the mixed layer's thickness can miss; the barrier is that of this reacted interface", "at electron barriers under 0.31 eV the Fermi level is inside r²SCAN's own conduction band, whose electrons may hold the barrier up", "a negative interface energy may mean that the two crystals gain by reacting, or may come from where a free chemical potential was put in its range. The barrier is that of the arrangements found, and another search could give a different one", "the search could add or remove atoms at the chemical potentials given, as if from a reservoir, and the interface energy includes what that gained; had the two crystals been their only source, with pure elements left over, the same cells would give −0.06 J/m², or less if those elements reacted in turn", "the valence edge is the highest level on the k-mesh, without spin–orbit coupling, so the gap and the hole barrier may be a little over this method's converged values"]}, "run_times": ["structure search with the learned potential PET-MAD (190 atoms): 743 s on 16 vCPUs (AMD EPYC).", "r²SCAN relaxation (190 atoms): 246 s on 16 vCPUs (AMD EPYC).", "r²SCAN single point (190 atoms): 738 s on 16 vCPUs (AMD EPYC)."]}